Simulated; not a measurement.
{"formula": "Na2CdGe2Se6", "space_group": "Cc", "property": "Bader charges", "method": {"name": "r²SCAN+rVV10, with Bader's analysis of the density", "program": "our DFT code", "known_error": "In our tests on over 100 crystals, our DFT code's and VASP's mean charges of an element differed by 0.01 e in the median, and by about 0.3 e at most, in perchlorates, where our DFT code's match a calculation with all the electrons."}, "notes": ["Sites are numbered by element in the order of the structure's list, and are given only where an element's atoms differ by 0.05 e or more.", "A Bader charge is not an oxidation state: in a salt it's usually smaller, and in an alloy it also counts how the atoms share the space.", "Our own script averages the atoms' charges, and gives any maximum of the density on a bond between two like atoms of a non-metal or metalloid to those atoms.", "The remaining notes are on the crystal's structure and ground state.", "The gap in r²SCAN+rVV10 is typically 20 to 30% too narrow, by our tests."], "values": {"mean_charges_e": {"Na": 0.87, "Cd": 0.79, "Ge": 1.04, "Se": -0.77}, "charges_of_unlike_sites_e": {"Se1": -0.78, "Se2": -0.69, "Se3": -0.82, "Se4": -0.75, "Se5": -0.84, "Se6": -0.73}, "mean_basin_volumes_Å3": {"Na": 10.7, "Cd": 21.1, "Ge": 15.2, "Se": 37.6}}, "structure": {"cell": {"a": 7.542, "b": 13.22, "c": 12.11, "beta": 98.49}, "sites": [["Na", "4a", 0, 0.0042, 0], ["Na", "4a", 0.1095, 0.3009, 0.633], ["Cd", "4a", 0.1692, 0.2515, 0.2906], ["Ge", "4a", 0.0483, 0.3599, 0.0106], ["Ge", "4a", 0.3589, 0.0228, 0.7623], ["Se", "4a", 0.0892, 0.0581, 0.2732], ["Se", "4a", 0.1279, 0.4333, 0.8438], ["Se", "4a", 0.3158, 0.3449, 0.1322], ["Se", "4a", 0.3433, 0.1884, 0.8182], ["Se", "4a", 0.3755, 0.2865, 0.4835], ["Se", "4a", 0.3898, 0.0034, 0.0697]], "relaxed_in": "r²SCAN+rVV10", "starting_structure": "a measured one from the Crystallography Open Database"}, "ground_state": {"method": "r²SCAN+rVV10", "program": "our DFT code", "energy_above_hull_meV_per_atom": 5, "magnetic_order": "none"}, "run_times": {"this_property": ["Our DFT code, r²SCAN+rVV10 single point with Bader charges (22 atoms, 75 k-points): 36 s on 16 vCPUs (AMD EPYC)."]}}